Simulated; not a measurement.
{"formula": "CsKBa2I6", "space_group": "R3", "property": "electric field gradients and quadrupole couplings", "method": {"name": "r²SCAN+rVV10", "program": "dft", "known_error": "In our tests on 74 crystals, 83 quadrupole couplings of various elements lay typically 10% from the measured ones, and within 25% four times in five, though small ones can be far off."}, "notes": ["The gradients are for atoms at rest. Vzz is the tensor's principal value of largest size. A coupling is the size of eQVzz/h, for the isotope's tabulated quadrupole moment Q (Stone, IAEA, INDC(NDS)-0833, 2021). A site's number counts its element's sites in the structure's order.", "Spin–orbit coupling is left out, which can move the gradients at and beside I. In our tests it moved some heavy elements' by next to nothing, and Bi's in Bi₂Se₃ by over half.", "The remaining notes are on the crystal's structure and ground state.", "The gap of a halide in r²SCAN+rVV10 is typically 25 to 35% too narrow, by our tests.", "With spin–orbit coupling a gap in r²SCAN+rVV10 is usually too narrow, so it needn't be nearer the real one than the gap without."], "values": {"sites": {"Cs": {"Vzz_1e21_V_per_m2": 3.88, "asymmetry": 0.0, "isotope": "133Cs", "quadrupole_coupling_size_MHz": 0.322, "highest_NQR_line_MHz": 0.069}, "K": {"Vzz_1e21_V_per_m2": 0.34, "asymmetry": 0.0, "isotope": "39K", "quadrupole_coupling_size_MHz": 0.493, "highest_NQR_line_MHz": 0.246}, "Ba1": {"Vzz_1e21_V_per_m2": 2.02, "asymmetry": 0.0, "isotope": "137Ba", "quadrupole_coupling_size_MHz": 11.5, "highest_NQR_line_MHz": 5.77}, "Ba2": {"Vzz_1e21_V_per_m2": 1.34, "asymmetry": 0.0, "isotope": "137Ba", "quadrupole_coupling_size_MHz": 7.68, "highest_NQR_line_MHz": 3.84}, "I1": {"Vzz_1e21_V_per_m2": 5.97, "asymmetry": 0.61, "Vzz_axis": "at 20° to its shortest bond (to Ba)", "isotope": "127I", "quadrupole_coupling_size_MHz": 99.3, "highest_NQR_line_MHz": 28.0}, "I2": {"Vzz_1e21_V_per_m2": 8.17, "asymmetry": 0.14, "Vzz_axis": "at 18° to its shortest bond (to Ba)", "isotope": "127I", "quadrupole_coupling_size_MHz": 136, "highest_NQR_line_MHz": 40.6}}}, "structure": {"cell": {"a": 9.048, "c": 22.68}, "sites": [["Cs", "3a", 0, 0, 0], ["K", "3a", 0, 0, 0.483], ["Ba", "3a", 0, 0, 0.2734], ["Ba", "3a", 0, 0, 0.7814], ["I", "9b", 0.0237, 0.3729, 0.5408], ["I", "9b", 0.0241, 0.6107, 0.0401]], "relaxed_in": "r²SCAN+rVV10", "starting_structure": "a calculated one from the Alexandria database"}, "ground_state": {"method": "r²SCAN+rVV10", "program": "dft", "energy_above_hull_meV_per_atom": 91, "magnetic_order": "none"}, "notes_on_the_results": {"notes": ["By Löwdin's projections, I1's p orbital along the axis of Vzz holds 1.78 electrons, and the two across it 1.85 each on average; I2's p orbital along the axis of Vzz holds 1.76 electrons, and the two across it 1.85 each on average. These counts move charge from anions to cations, so they compare only between sites with like neighbours, and to about 0.03 electron. In our tests an imbalance of under 0.2 electron followed the gradient poorly."]}, "run_times": {"this_property": ["r²SCAN+rVV10 single point with electric field gradients (10 atoms, 4×4×4 k-mesh): 48 s on 4 vCPUs (Intel Xeon).", "r²SCAN+rVV10 single point (10 atoms, 4×4×4 k-mesh): 52 s on 4 vCPUs (Intel Xeon).", "Together these used 6.7 vCPU-minutes."]}}